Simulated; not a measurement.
{"step": "cyclo[C(C)CHCHC(CC)CHCH]* → cyclo[C(C)CCHC(CC)CHCH]* + H*", "face": "Ru(0001)", "about": "Part of a network of reactions for the thermal atomic layer deposition of Ru on itself. The slab was cut from the crystal at rev-vdW-DF2's lattice (a = 2.711, c = 4.276 Å), and is 6.4 Å thick, with its lowest 50% of atoms held. In rev-vdW-DF2's tests of this slab with Cl, CO and an adatom, a finer k-mesh than the energies' moved an energy of adsorption by up to 0.01 eV (0.5%), a wider cell (where the site was the same) by 0.01 eV (0.6%), and more held layers by 0.07 eV (3.3%), where the percentages are of those energies' mean size.", "method": "Plane-wave PAW DFT in our DFT code. rev-vdW-DF2 made the structures and vibrations, from starts that learned potentials proposed, and r²SCAN+rVV10, optB88-vdW and RPBE are single points on those structures. optB88-vdW is close kin to rev-vdW-DF2, so their agreement shows little, and RPBE has no dispersion, so it binds large fragments too weakly. A star marks what is adsorbed. Each fragment is alone in its cell on a clean face, where a film that grows is crowded and rough. Energies are electronic, with no zero-point energy unless they say so. The slab is Ru64, with its lowest 32 atoms held, in a cell of 1.02 nm² by 22.5 Å, with a dipole correction. Its k-mesh is 2×2 shifted for structures and 3×3 shifted for energies, which are extrapolated from a Gaussian smearing of 0.2 eV. Each energy had a search for lower electronic states. rev-vdW-DF2's also tested for a magnet, and the other methods have spin only where it found one. Wavenumbers are with the slab held still, so by the reduced mass the stretch of a bond to one of its atoms is too low, by up to about half where that atom is much the lighter. Reactants and products are each at their lowest found, and apart, from runs that aren't among those timed here. Atoms count as bonded within 1.22 times the sum of their covalent radii plus 0.1 Å, and hollows of different stacking aren't told apart.", "search": "The learned potential PET-MAD began 18 scans and 40 guesses with the bonds half made, and refined the lowest, which it also tried at 24 other places. Another learned potential climbed from 32 copies of the lowest tops. DFT tried 3 of the lowest paths, and a lower one may exist. Moves between sites and conformers are taken to be faster than the step. One calculator jumped between all these structures, which is the likely cause of any warning on its trajectory's energy.", "known_errors": ["Against 15 barriers of small molecules on Ru, Rh, Ir and NiAl, derived from measurements (three are those of functionals that match molecular beams, one of them RPBE), the mean absolute error was 0.41 eV (46% of the mean size) in rev-vdW-DF2, 0.50 (55%) in r²SCAN+rVV10, 0.35 (39%) in optB88-vdW and 0.16 (18%) in RPBE. On average rev-vdW-DF2 put the 7 from the gas 0.56 eV (77%) too low, the 5 splittings on the surface 0.29 eV (31%) too low and the 3 recombinations 0.28 eV (22%) too high. In rev-vdW-DF2, 29 differences between them of over 0.2 eV (0.87 on average) were 58% off, and 86% had the right sign. So rev-vdW-DF2 missed our pass mark (0.2 eV and 25%, with differences under 50% off and 85% right in sign). RPBE met it. Trends between faces are barely tested. No measured case had a halogen, a precursor or a large ligand, or was on Mo or a silicide.", "A random 162 steps were searched again on PET-MAD alone, about three times as hard and from another seed. In rev-vdW-DF2 its top was over 0.1 eV lower (about 14% of a typical barrier) in 24, and that much higher in 11. Only 10 of the lower ones were converged saddles that lead to the products, and those were at most 0.5 eV lower.", "As a test of the program alone, VASP made r²SCAN+rVV10 single points on the same structures for 1099 steps of smaller fragments without spin. Its barriers differed from our DFT code's by a mean 0.004 eV (0.6% of their mean size), and by at most 0.03."], "outcome": "The top is a saddle that was converged on DFT's forces, with a negative curvature along its mode. DFT relaxations from its two sides gave the structures before and after it. Those could stop at 0.05 eV/Å, so either may be a shelf and no true minimum.", "top_above_the_reactants_eV": {"rev-vdW-DF2": 0.99, "r²SCAN+rVV10": 0.99, "optB88-vdW": 1.08, "RPBE": 1.1, "range": "0.11 eV, 11% of their mean size (0.09 eV without RPBE)"}, "reaction_energy_eV": {"rev-vdW-DF2": 0.39, "r²SCAN+rVV10": 0.34, "optB88-vdW": 0.49, "RPBE": 0.49, "range": "0.15 eV, 35% of their mean size (0.15 eV without RPBE)", "signs": "agree"}, "rates": {"about": "By transition-state theory, at kT/h over the highest in free energy of the top and the two sides, with no tunnelling, diffusion or count of equivalent paths. Where two fragments meet, a constant is per site, and is to be multiplied by both coverages. The adsorbate's atoms vibrate harmonically on a rigid slab, with imaginary modes and those under 50 cm⁻¹ raised to that, which understates the entropy of what is loosely bound.", "°C": [200, 300, 400], "forward": {"rev-vdW-DF2_zero_point_change_to_the_top_eV": -0.2, "rev-vdW-DF2_prefactor_over_the_top_at_300_°C_per_s": "1.6e+13", "log10_rate_constant_per_s": {"rev-vdW-DF2": [4.7, 6.3, 7.4], "r²SCAN+rVV10": [4.7, 6.2, 7.3], "optB88-vdW": [3.7, 5.4, 6.7], "RPBE": [3.5, 5.3, 6.6], "range": [1.2, 1.0, 0.8], "range_without_RPBE": [1.0, 0.9, 0.7]}}, "backward": {"rev-vdW-DF2_zero_point_change_to_the_top_eV": -0.03, "rev-vdW-DF2_prefactor_over_the_top_at_300_°C_per_s": "1.3e+13", "log10_rate_constant_per_s": {"rev-vdW-DF2": [7.0, 8.1, 8.9], "r²SCAN+rVV10": [6.4, 7.6, 8.5], "optB88-vdW": [7.0, 8.1, 8.9], "RPBE": [6.9, 8.0, 8.8], "range": [0.6, 0.5, 0.4], "range_without_RPBE": [0.6, 0.5, 0.4]}}}, "in_rev-vdW-DF2": {"apart": {"cyclo[C(C)CHCHC(CC)CHCH]*": "C to 3 Ru (×3); C to 1 Ru (×6)", "cyclo[C(C)CCHC(CC)CHCH]*": "C to 3 Ru (×4); C to 1 Ru (×4)", "H*": "H to 3 Ru"}, "along_the_path": {"before": {"eV_against_the_top_on_the_structures_mesh": -0.88, "parting_C10–H11_Å": 1.1, "bonded": "C to 3 Ru (×3); C to 1 Ru (×6)"}, "top": {"eV_against_the_top_on_the_structures_mesh": 0.0, "parting_C10–H11_Å": 1.66, "bonded": "C to 3 Ru (×4); C to 1 Ru (×4); H to 1 Ru"}, "after": {"eV_against_the_top_on_the_structures_mesh": -0.52, "parting_C10–H11_Å": 2.88, "bonded": "C to 3 Ru (×4); C to 1 Ru (×4); H to 3 Ru"}}, "at_the_top": {"bonds_to_the_slab_Å": {"C1–Ru(s)": [2.05, 2.1, 2.15], "C2–Ru(s)": [2.08, 2.51, 2.51], "C3–Ru(s)": [2.21], "C4–Ru(s)": [2.29], "C8–Ru(s)": [2.09], "C9–Ru(s)": [2.03, 2.04, 2.06], "C10–Ru(s)": [2.06, 2.46, 2.48], "H11–Ru(s)": [1.68], "C12–Ru(s)": [2.16]}, "own_bonds_Å": {"C1–C2": 1.36, "C2–C3": 1.45, "C3–C4": 1.48, "C4–C6": 1.44, "C6–C8": 1.46, "C8–C9": 1.5, "C8–C10": 1.47, "C3–C12": 1.45, "C10–C12": 1.45}, "bader_charge_e": -1.57, "bader_charges_e": {"C1": -0.37, "C2": -0.35, "C3": -0.0, "C4": -0.1, "C6": -0.08, "C8": -0.08, "C9": -0.49, "C10": -0.19, "C12": -0.1}, "work_function_eV": {"clean": 5.3, "with_it": 4.63}, "d_band_centre_of_the_bonded_atoms_when_clean_eV": -1.46, "largest_move_of_a_slab_atom_Å": 0.18, "wavenumbers_cm-1": "861i 151 184 222 253 322 340 369 384 407 433 478 484 500 525 552 575 593 665 706 708 761 799 846 924 1014 1025 1081 1131 1210 1245 1272 1321 1353 1502 1755 3034 3037 3058", "structure_Å": "C1 0.00 0.00 1.42; C2 -1.29 0.30 1.73; C3 -2.59 0.79 2.13; C4 -3.76 -0.11 2.23; H5 -3.62 -1.08 2.72; C6 -5.09 0.45 2.21; H7 -5.92 -0.19 2.52; C8 -5.35 1.87 1.97; C9 -6.61 2.34 1.31; C10 -4.15 2.67 1.73; H11 -4.40 4.31 1.75; C12 -2.84 2.22 2.14; H13 -2.07 2.94 2.45; Ru(s) -1.36 -0.85 -0.01; Ru(s) 0.06 1.61 0.06; Ru(s) 1.39 -0.79 0.14; Ru(s) -2.65 1.60 0.08; Ru(s) -4.07 -0.81 0.08; Ru(s) -5.35 1.51 -0.09; Ru(s) -8.07 1.55 0.12; Ru(s) -6.76 3.96 0.10; Ru(s) -4.04 3.98 0.14"}}, "run_times": ["a search for a fragment's poses with the learned potential PET-MAD (77 atoms): 442 s on 16 vCPUs (AMD EPYC).", "a search for a step's saddles with the learned potential PET-MAD (77 atoms): 729 s on 16 vCPUs (AMD EPYC).", "rev-vdW-DF2 search for a saddle and its ends in our DFT code, with the learned potential PET-MAD choosing the steps, 2 runs (77 atoms): 639 to 736 s each on 16 vCPUs (AMD EPYC).", "rev-vdW-DF2 relaxation of a slab in our DFT code (64 atoms): 29 s on 16 vCPUs (AMD EPYC).", "rev-vdW-DF2 single point on a slab in our DFT code, with a search for lower electronic states, 3 runs (64 to 77 atoms): 16 to 438 s each on 16 vCPUs (AMD EPYC).", "r²SCAN+rVV10 single point on a slab in our DFT code, with a search for lower electronic states, 2 runs (64 to 77 atoms): 130 to 208 s each on 16 vCPUs (AMD EPYC).", "optB88-vdW single point on a slab in our DFT code, with a search for lower electronic states, 2 runs (64 to 77 atoms): 32 to 67 s each on 16 vCPUs (AMD EPYC).", "RPBE single point on a slab in our DFT code, with a search for lower electronic states, 2 runs (64 to 77 atoms): 24 to 58 s each on 16 vCPUs (AMD EPYC).", "searches for saddles and their ends with a learned potential, and not DFT (77 atoms): 17 s on one shared H100.", "rev-vdW-DF2 force constants of an adsorbate by finite differences in our DFT code, 3 runs (77 atoms): 491 to 587 s each on 16 vCPUs (AMD EPYC)."]}